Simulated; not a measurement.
{"series": "On HfF₄(100) with one added HfF₄ unit, one Hf atom takes one I after another", "what_changes": "their number", "about": "These values are gathered from the members' own records, and the series may have further members that aren't given here. A pair of members is compared in the methods that have both. The methods disagree on it if two put it in opposite orders, each by more than any stated margin, and it's otherwise too close to tell if one is within that margin. Signs are counted likewise. A percentage is null where the mean size is within the margin. Agreement between methods doesn't show that they're right.", "quantities": [{"quantity": "the energy to take up the last ligand from its acid, in eV", "methods_and_checks": ["A model of a step in thermal atomic layer etching. Materials and reagents are varied systematically, so this pair needn't be a known or workable etch. Each value is the energy of its equation's right side less the left, so a large positive one is a very unfavourable step. What isn't in square brackets is a gas. Each gas is the one written molecule, though some would condense or form dimers, as those of Al and Ga do strongly. Plane-wave PAW DFT, with no zero-point terms. Learned potentials proposed the structures, r²SCAN+rVV10 converged them, and any other method is a single point on those. RPBE has no dispersion term, so can put a state that dispersion binds, as it does a large adsorbed molecule, far too high. This sort missed our check against the temperatures at which chlorosilanes and TiCl₄ begin to etch fluoride powders, which tests only an order. Over 17 cases, the energy of an atom's whole removal from one flat face in r²SCAN+rVV10 put 28 of 38 like pairs (74%) in the measured order, where the mark was 75% and chance gives 50%. Those cases rest on seven slabs, and no other ligand or sort of surface was tested. With two or more ligands on the atom, one search alone can miss a far lower form. "], "members": [{"member": "1", "note": "[surface] + HI → [Hf with 1 I] + HF. It starts from a rebuilt surface, 0.09 eV below the prepared one in r²SCAN+rVV10, in which the Hf atom has 6 F as neighbours. HSE06-D3(BJ), rev-vdW-DF2 and above all RPBE put the prepared surface below the rebuilt one, which shifts their values wherever only one side is rebuilt. With 1 I, 1 of the surface's own F has gone to a new site, and that state's energy includes this, on which the methods can differ much.", "r²SCAN+rVV10": 0.33, "HSE06-D3(BJ)": 0.06, "ωB97M-V": 0.3}, {"member": "2", "note": "[Hf with 1 I] + HI → [Hf with 2 I] + HF. It starts from a rebuilt surface, 0.09 eV below the prepared one in r²SCAN+rVV10, in which the Hf atom has 6 F as neighbours. HSE06-D3(BJ), rev-vdW-DF2 and above all RPBE put the prepared surface below the rebuilt one, which shifts their values wherever only one side is rebuilt. With 1 I, 1 of the surface's own F has gone to a new site, and that state's energy includes this, on which the methods can differ much. With 2 I, 1 of the surface's own F has gone to a new site, and that state's energy includes this, on which the methods can differ much.", "r²SCAN+rVV10": 0.39, "HSE06-D3(BJ)": 0.22, "rev-vdW-DF2": 0.41, "ωB97M-V": 0.39}, {"member": "3", "note": "[Hf with 2 I] + HI → [Hf with 3 I] + HF. It starts from a rebuilt surface, 0.09 eV below the prepared one in r²SCAN+rVV10, in which the Hf atom has 6 F as neighbours. HSE06-D3(BJ), rev-vdW-DF2 and above all RPBE put the prepared surface below the rebuilt one, which shifts their values wherever only one side is rebuilt. With 2 I, 1 of the surface's own F has gone to a new site, and that state's energy includes this, on which the methods can differ much. With 3 I, 1 of the surface's own F has gone to a new site, and that state's energy includes this, on which the methods can differ much.", "r²SCAN+rVV10": 0.55, "HSE06-D3(BJ)": 0.18, "rev-vdW-DF2": 0.39, "ωB97M-V": 0.52}, {"member": "4", "note": "[Hf with 3 I] + HI → [Hf with 4 I] + HF. It starts from a rebuilt surface, 0.09 eV below the prepared one in r²SCAN+rVV10, in which the Hf atom has 6 F as neighbours. HSE06-D3(BJ), rev-vdW-DF2 and above all RPBE put the prepared surface below the rebuilt one, which shifts their values wherever only one side is rebuilt. With 3 I, 1 of the surface's own F has gone to a new site, and that state's energy includes this, on which the methods can differ much. With 4 I, a form with a ligand on a neighbouring atom may lie lower. With 4 I, 1 of the surface's own F has gone to a new site, and that state's energy includes this, on which the methods can differ much.", "r²SCAN+rVV10": 0.7, "HSE06-D3(BJ)": 0.42, "rev-vdW-DF2": 0.67, "ωB97M-V": 0.64}]}, {"quantity": "the energy for the atom to leave with its ligands, in eV", "methods_and_checks": ["A model of a step in thermal atomic layer etching. Materials and reagents are varied systematically, so this pair needn't be a known or workable etch. Each value is the energy of its equation's right side less the left, so a large positive one is a very unfavourable step. What isn't in square brackets is a gas. Each gas is the one written molecule, though some would condense or form dimers, as those of Al and Ga do strongly. Plane-wave PAW DFT, with no zero-point terms. Learned potentials proposed the structures, r²SCAN+rVV10 converged them, and any other method is a single point on those. RPBE has no dispersion term, so can put a state that dispersion binds, as it does a large adsorbed molecule, far too high. This sort missed our check against the temperatures at which chlorosilanes and TiCl₄ begin to etch fluoride powders, which tests only an order. Over 17 cases, the energy of an atom's whole removal from one flat face in r²SCAN+rVV10 put 28 of 38 like pairs (74%) in the measured order, where the mark was 75% and chance gives 50%. Those cases rest on seven slabs, and no other ligand or sort of surface was tested. With two or more ligands on the atom, one search alone can miss a far lower form. "], "members": [{"member": "1", "note": "[Hf with 1 I] → [vacancy] + HfF₃I. It starts from a rebuilt surface, 0.09 eV below the prepared one in r²SCAN+rVV10, in which the Hf atom has 6 F as neighbours. HSE06-D3(BJ), rev-vdW-DF2 and above all RPBE put the prepared surface below the rebuilt one, which shifts their values wherever only one side is rebuilt. With 1 I, 1 of the surface's own F has gone to a new site, and that state's energy includes this, on which the methods can differ much.", "r²SCAN+rVV10": 2.19, "HSE06-D3(BJ)": 1.77, "rev-vdW-DF2": 1.37, "ωB97M-V": 2.28}, {"member": "2", "note": "[Hf with 2 I] → [vacancy] + HfF₂I₂. It starts from a rebuilt surface, 0.09 eV below the prepared one in r²SCAN+rVV10, in which the Hf atom has 6 F as neighbours. HSE06-D3(BJ), rev-vdW-DF2 and above all RPBE put the prepared surface below the rebuilt one, which shifts their values wherever only one side is rebuilt. With 2 I, 1 of the surface's own F has gone to a new site, and that state's energy includes this, on which the methods can differ much.", "r²SCAN+rVV10": 2.13, "HSE06-D3(BJ)": 1.77, "rev-vdW-DF2": 1.32, "ωB97M-V": 2.23}, {"member": "3", "note": "[Hf with 3 I] → [vacancy] + HfFI₃. It starts from a rebuilt surface, 0.09 eV below the prepared one in r²SCAN+rVV10, in which the Hf atom has 6 F as neighbours. HSE06-D3(BJ), rev-vdW-DF2 and above all RPBE put the prepared surface below the rebuilt one, which shifts their values wherever only one side is rebuilt. With 3 I, 1 of the surface's own F has gone to a new site, and that state's energy includes this, on which the methods can differ much.", "r²SCAN+rVV10": 1.91, "HSE06-D3(BJ)": 1.79, "rev-vdW-DF2": 1.29, "RPBE": -0.6, "ωB97M-V": 2.06}, {"member": "4", "note": "[Hf with 4 I] → [vacancy] + HfI₄. It starts from a rebuilt surface, 0.09 eV below the prepared one in r²SCAN+rVV10, in which the Hf atom has 6 F as neighbours. HSE06-D3(BJ), rev-vdW-DF2 and above all RPBE put the prepared surface below the rebuilt one, which shifts their values wherever only one side is rebuilt. With 4 I, a form with a ligand on a neighbouring atom may lie lower. With 4 I, 1 of the surface's own F has gone to a new site, and that state's energy includes this, on which the methods can differ much.", "r²SCAN+rVV10": 1.55, "HSE06-D3(BJ)": 1.55, "rev-vdW-DF2": 0.96, "ωB97M-V": 1.77}]}, {"quantity": "the energy of the whole removal from this site, in eV", "methods_and_checks": ["A model of a step in thermal atomic layer etching. Materials and reagents are varied systematically, so this pair needn't be a known or workable etch. Each value is the energy of its equation's right side less the left, so a large positive one is a very unfavourable step. What isn't in square brackets is a gas. Each gas is the one written molecule, though some would condense or form dimers, as those of Al and Ga do strongly. Plane-wave PAW DFT, with no zero-point terms. Learned potentials proposed the structures, r²SCAN+rVV10 converged them, and any other method is a single point on those. RPBE has no dispersion term, so can put a state that dispersion binds, as it does a large adsorbed molecule, far too high. This sort missed our check against the temperatures at which chlorosilanes and TiCl₄ begin to etch fluoride powders, which tests only an order. Over 17 cases, the energy of an atom's whole removal from one flat face in r²SCAN+rVV10 put 28 of 38 like pairs (74%) in the measured order, where the mark was 75% and chance gives 50%. Those cases rest on seven slabs, and no other ligand or sort of surface was tested. With two or more ligands on the atom, one search alone can miss a far lower form. "], "members": [{"member": "1", "note": "[surface] + HI → [vacancy] + HfF₃I + HF. It starts from a rebuilt surface, 0.09 eV below the prepared one in r²SCAN+rVV10, in which the Hf atom has 6 F as neighbours. HSE06-D3(BJ), rev-vdW-DF2 and above all RPBE put the prepared surface below the rebuilt one, which shifts their values wherever only one side is rebuilt.", "r²SCAN+rVV10": 2.52, "HSE06-D3(BJ)": 1.83, "rev-vdW-DF2": 1.63, "ωB97M-V": 2.59}, {"member": "2", "note": "[surface] + 2 HI → [vacancy] + HfF₂I₂ + 2 HF. It starts from a rebuilt surface, 0.09 eV below the prepared one in r²SCAN+rVV10, in which the Hf atom has 6 F as neighbours. HSE06-D3(BJ), rev-vdW-DF2 and above all RPBE put the prepared surface below the rebuilt one, which shifts their values wherever only one side is rebuilt.", "r²SCAN+rVV10": 2.85, "HSE06-D3(BJ)": 2.05, "rev-vdW-DF2": 1.99, "RPBE": -0.07, "ωB97M-V": 2.93}, {"member": "3", "note": "[surface] + 3 HI → [vacancy] + HfFI₃ + 3 HF. It starts from a rebuilt surface, 0.09 eV below the prepared one in r²SCAN+rVV10, in which the Hf atom has 6 F as neighbours. HSE06-D3(BJ), rev-vdW-DF2 and above all RPBE put the prepared surface below the rebuilt one, which shifts their values wherever only one side is rebuilt.", "r²SCAN+rVV10": 3.19, "HSE06-D3(BJ)": 2.26, "rev-vdW-DF2": 2.35, "ωB97M-V": 3.28}, {"member": "4", "note": "[surface] + 4 HI → [vacancy] + HfI₄ + 4 HF. It starts from a rebuilt surface, 0.09 eV below the prepared one in r²SCAN+rVV10, in which the Hf atom has 6 F as neighbours. HSE06-D3(BJ), rev-vdW-DF2 and above all RPBE put the prepared surface below the rebuilt one, which shifts their values wherever only one side is rebuilt.", "r²SCAN+rVV10": 3.52, "HSE06-D3(BJ)": 2.43, "rev-vdW-DF2": 2.7, "RPBE": 0.7, "ωB97M-V": 3.63}]}, {"quantity": "the energy of the whole removal from the bulk crystal, in eV", "methods_and_checks": ["A model of a step in thermal atomic layer etching. Materials and reagents are varied systematically, so this pair needn't be a known or workable etch. Each value is the energy of its equation's right side less the left, so a large positive one is a very unfavourable step. What isn't in square brackets is a gas. Each gas is the one written molecule, though some would condense or form dimers, as those of Al and Ga do strongly. Plane-wave PAW DFT, with no zero-point terms. Learned potentials proposed the structures, r²SCAN+rVV10 converged them, and any other method is a single point on those. RPBE has no dispersion term, so can put a state that dispersion binds, as it does a large adsorbed molecule, far too high. This sort missed our check against the temperatures at which chlorosilanes and TiCl₄ begin to etch fluoride powders, which tests only an order. Over 17 cases, the energy of an atom's whole removal from one flat face in r²SCAN+rVV10 put 28 of 38 like pairs (74%) in the measured order, where the mark was 75% and chance gives 50%. Those cases rest on seven slabs, and no other ligand or sort of surface was tested. With two or more ligands on the atom, one search alone can miss a far lower form. "], "members": [{"member": "1", "note": "[Hf's share of the crystal] + HI → HfF₃I + HF.", "r²SCAN+rVV10": 3.04, "HSE06-D3(BJ)": 2.6, "rev-vdW-DF2": 2.34, "ωB97M-V": 3.09}, {"member": "2", "note": "[Hf's share of the crystal] + 2 HI → HfF₂I₂ + 2 HF.", "r²SCAN+rVV10": 3.37, "HSE06-D3(BJ)": 2.83, "rev-vdW-DF2": 2.7, "RPBE": 1.2, "ωB97M-V": 3.43}, {"member": "3", "note": "[Hf's share of the crystal] + 3 HI → HfFI₃ + 3 HF.", "r²SCAN+rVV10": 3.7, "HSE06-D3(BJ)": 3.03, "rev-vdW-DF2": 3.06, "RPBE": 1.58, "ωB97M-V": 3.78}, {"member": "4", "note": "[Hf's share of the crystal] + 4 HI → HfI₄ + 4 HF.", "r²SCAN+rVV10": 4.03, "HSE06-D3(BJ)": 3.21, "rev-vdW-DF2": 3.41, "RPBE": 1.96, "ωB97M-V": 4.13}]}, {"quantity": "the energy to take up the last ligand from another reagent, in eV", "methods_and_checks": ["A model of a step in thermal atomic layer etching. Materials and reagents are varied systematically, so this pair needn't be a known or workable etch. Each value is the energy of its equation's right side less the left, so a large positive one is a very unfavourable step. What isn't in square brackets is a gas. Each gas is the one written molecule, though some would condense or form dimers, as those of Al and Ga do strongly. Plane-wave PAW DFT, with no zero-point terms. Learned potentials proposed the structures, r²SCAN+rVV10 converged them, and any other method is a single point on those. RPBE has no dispersion term, so can put a state that dispersion binds, as it does a large adsorbed molecule, far too high. This sort missed our check against the temperatures at which chlorosilanes and TiCl₄ begin to etch fluoride powders, which tests only an order. Over 17 cases, the energy of an atom's whole removal from one flat face in r²SCAN+rVV10 put 28 of 38 like pairs (74%) in the measured order, where the mark was 75% and chance gives 50%. Those cases rest on seven slabs, and no other ligand or sort of surface was tested. With two or more ligands on the atom, one search alone can miss a far lower form. "], "members": [{"member": "1", "note": "[surface] + SiI₄ → [Hf with 1 I] + SiFI₃. It starts from a rebuilt surface, 0.09 eV below the prepared one in r²SCAN+rVV10, in which the Hf atom has 6 F as neighbours. HSE06-D3(BJ), rev-vdW-DF2 and above all RPBE put the prepared surface below the rebuilt one, which shifts their values wherever only one side is rebuilt. With 1 I, 1 of the surface's own F has gone to a new site, and that state's energy includes this, on which the methods can differ much.", "ωB97M-V": -0.27}, {"member": "2", "note": "[Hf with 1 I] + SiI₄ → [Hf with 2 I] + SiFI₃. It starts from a rebuilt surface, 0.09 eV below the prepared one in r²SCAN+rVV10, in which the Hf atom has 6 F as neighbours. HSE06-D3(BJ), rev-vdW-DF2 and above all RPBE put the prepared surface below the rebuilt one, which shifts their values wherever only one side is rebuilt. With 1 I, 1 of the surface's own F has gone to a new site, and that state's energy includes this, on which the methods can differ much. With 2 I, 1 of the surface's own F has gone to a new site, and that state's energy includes this, on which the methods can differ much.", "r²SCAN+rVV10": -0.18, "HSE06-D3(BJ)": -0.15, "rev-vdW-DF2": -0.09, "RPBE": 0.0, "ωB97M-V": -0.18}, {"member": "3", "note": "[Hf with 2 I] + SiI₄ → [Hf with 3 I] + SiFI₃. It starts from a rebuilt surface, 0.09 eV below the prepared one in r²SCAN+rVV10, in which the Hf atom has 6 F as neighbours. HSE06-D3(BJ), rev-vdW-DF2 and above all RPBE put the prepared surface below the rebuilt one, which shifts their values wherever only one side is rebuilt. With 2 I, 1 of the surface's own F has gone to a new site, and that state's energy includes this, on which the methods can differ much. With 3 I, 1 of the surface's own F has gone to a new site, and that state's energy includes this, on which the methods can differ much.", "r²SCAN+rVV10": -0.02, "HSE06-D3(BJ)": -0.19, "rev-vdW-DF2": -0.11, "ωB97M-V": -0.06}, {"member": "4", "note": "[Hf with 3 I] + SiI₄ → [Hf with 4 I] + SiFI₃. It starts from a rebuilt surface, 0.09 eV below the prepared one in r²SCAN+rVV10, in which the Hf atom has 6 F as neighbours. HSE06-D3(BJ), rev-vdW-DF2 and above all RPBE put the prepared surface below the rebuilt one, which shifts their values wherever only one side is rebuilt. With 3 I, 1 of the surface's own F has gone to a new site, and that state's energy includes this, on which the methods can differ much. With 4 I, a form with a ligand on a neighbouring atom may lie lower. With 4 I, 1 of the surface's own F has gone to a new site, and that state's energy includes this, on which the methods can differ much.", "r²SCAN+rVV10": 0.13, "HSE06-D3(BJ)": 0.04, "ωB97M-V": 0.07}]}, {"quantity": "the energy of the whole removal from this site by that reagent, in eV", "methods_and_checks": ["A model of a step in thermal atomic layer etching. Materials and reagents are varied systematically, so this pair needn't be a known or workable etch. Each value is the energy of its equation's right side less the left, so a large positive one is a very unfavourable step. What isn't in square brackets is a gas. Each gas is the one written molecule, though some would condense or form dimers, as those of Al and Ga do strongly. Plane-wave PAW DFT, with no zero-point terms. Learned potentials proposed the structures, r²SCAN+rVV10 converged them, and any other method is a single point on those. RPBE has no dispersion term, so can put a state that dispersion binds, as it does a large adsorbed molecule, far too high. This sort missed our check against the temperatures at which chlorosilanes and TiCl₄ begin to etch fluoride powders, which tests only an order. Over 17 cases, the energy of an atom's whole removal from one flat face in r²SCAN+rVV10 put 28 of 38 like pairs (74%) in the measured order, where the mark was 75% and chance gives 50%. Those cases rest on seven slabs, and no other ligand or sort of surface was tested. With two or more ligands on the atom, one search alone can miss a far lower form. "], "members": [{"member": "1", "note": "[surface] + SiI₄ → [vacancy] + HfF₃I + SiFI₃. It starts from a rebuilt surface, 0.09 eV below the prepared one in r²SCAN+rVV10, in which the Hf atom has 6 F as neighbours. HSE06-D3(BJ), rev-vdW-DF2 and above all RPBE put the prepared surface below the rebuilt one, which shifts their values wherever only one side is rebuilt.", "r²SCAN+rVV10": 1.95, "HSE06-D3(BJ)": 1.46, "ωB97M-V": 2.01}, {"member": "2", "note": "[surface] + 2 SiI₄ → [vacancy] + HfF₂I₂ + 2 SiFI₃. It starts from a rebuilt surface, 0.09 eV below the prepared one in r²SCAN+rVV10, in which the Hf atom has 6 F as neighbours. HSE06-D3(BJ), rev-vdW-DF2 and above all RPBE put the prepared surface below the rebuilt one, which shifts their values wherever only one side is rebuilt.", "r²SCAN+rVV10": 1.71, "HSE06-D3(BJ)": 1.3, "ωB97M-V": 1.78}, {"member": "3", "note": "[surface] + 3 SiI₄ → [vacancy] + HfFI₃ + 3 SiFI₃. It starts from a rebuilt surface, 0.09 eV below the prepared one in r²SCAN+rVV10, in which the Hf atom has 6 F as neighbours. HSE06-D3(BJ), rev-vdW-DF2 and above all RPBE put the prepared surface below the rebuilt one, which shifts their values wherever only one side is rebuilt.", "r²SCAN+rVV10": 1.47, "ωB97M-V": 1.56}, {"member": "4", "note": "[surface] + 4 SiI₄ → [vacancy] + HfI₄ + 4 SiFI₃. It starts from a rebuilt surface, 0.09 eV below the prepared one in r²SCAN+rVV10, in which the Hf atom has 6 F as neighbours. HSE06-D3(BJ), rev-vdW-DF2 and above all RPBE put the prepared surface below the rebuilt one, which shifts their values wherever only one side is rebuilt.", "HSE06-D3(BJ)": 0.94, "ωB97M-V": 1.33}]}]}